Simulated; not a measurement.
{"formula": "Cu2PdF8", "space_group": "C2/m", "property": "band gap", "method": {"name": "HSE06, without phonons or spin–orbit coupling", "program": "dft", "known_error": "In our tests on 44 magnetic insulators of 3d metals, HSE06 missed the measured gap, mostly an edge of absorption, by 0.7 eV on average, and was usually too wide."}, "notes": ["Whether the gap is direct is judged in the zone of the magnetic cell, which is twice as large as the crystal's primitive cell and folds its bands.", "Excitations within a partly filled d shell can absorb light far below this gap.", "The remaining notes are on the crystal's structure and ground state.", "r²SCAN+rVV10 can choose the wrong magnetic order, or give one to a crystal that really has none."], "structure": {"cell": {"a": 7.89, "b": 7.025, "c": 4.837, "beta": 102.39}, "sites": [["Cu", "4i", 0.3223, 0, 0.5266], ["Pd", "2a", 0, 0, 0], ["F", "4i", 0.1909, 0, 0.8089], ["F", "4i", 0.4485, 0, 0.2451], ["F", "8j", 0.1302, 0.1748, 0.2747]], "relaxed_in": "r²SCAN+rVV10", "starting_structure": "a calculated one from the Alexandria database"}, "values": {"band_gap_eV": 2.96, "gap_type": "indirect", "least_direct_gap_eV": 2.99, "sizes_of_the_largest_moments_within_atomic_spheres_μB": {"Cu": 0.8, "F": 0.12}}, "ground_state": {"method": "r²SCAN+rVV10", "program": "dft", "energy_above_hull_meV_per_atom": 87, "band_gap_eV": 1.09, "magnetic_order": "antiferromagnetic"}, "notes_on_the_results": {"notes": ["The remaining notes are on the crystal's structure and ground state.", "Another structure of this formula, one built by analogy with a form of PdAu₂F₈, in space group P2_1/c, lies 56 meV per atom below the crystal."]}, "run_times": {"this_property": ["HSE06 single point with band energies (22 atoms, 30 k-points, bands at 5 k-points, spin-polarised): 72 s on 16 vCPUs (AMD EPYC)."]}}